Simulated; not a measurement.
{"formula": "LaZrSbO6", "space_group": "P-31c", "property": "Mössbauer parameters", "of": {"nucleus": "121Sb"}, "method": {"name": "r²SCAN", "program": "dft", "known_error": "In our tests its isomer shifts missed 16 measured ones by 0.5 mm/s on average, and its quadrupole couplings missed 83 measured ones of various elements, three of them Sb's, by 10% in the median."}, "notes": ["The parameters are for atoms at rest. Velocities are for the γ ray of 37.13 keV. The coupling is eQVzz, for the ground level's tabulated quadrupole moment Q of −543 mb (Stone, IAEA, INDC(NDS)-0833, 2021).", "The isomer shift is against InSb, from the density at the nucleus by a straight line that is fitted to the measured shifts of 16 sites. In our tests that line put InSb itself at +0.47 mm/s, and not at zero. How well it ranks similar crystals hasn't been tested.", "Spin–orbit coupling is left out, which can move the gradients at and beside Sb. In our tests it moved some heavy elements' by next to nothing, and Bi's in Bi₂Se₃ by over half.", "The remaining notes are on the crystal's structure and ground state.", "The gap in r²SCAN is typically 20 to 30% too narrow, by our tests."], "structure": {"cell": {"a": 5.422, "c": 10.268}, "sites": [["La", "2b", 0, 0, 0], ["Zr", "2c", "1/3", "2/3", 0.25], ["Sb", "2d", "2/3", "1/3", 0.25], ["O", "12i", 0.0158, 0.3753, 0.6422]], "relaxed_in": "r²SCAN", "starting_structure": "a calculated one from the Alexandria database"}, "values": {"sites": {"Sb": {"isomer_shift_mm_per_s": 8.25, "quadrupole_coupling_mm_per_s": -0.77, "Vzz_1e21_V_per_m2": 1.75, "asymmetry": 0, "Vzz_axis": "along c"}}}, "ground_state": {"method": "r²SCAN", "program": "dft", "energy_above_hull_meV_per_atom": 48, "magnetic_order": "none"}, "notes_on_the_results": {"notes": ["By Löwdin's projections, Sb's valence shell holds 0.97 s and 1.77 p electrons, of which the p orbital along the axis of Vzz holds 0.58 electrons, and the two across it 0.60 each on average. These counts move charge from anions to cations, so they compare only between sites with like neighbours, and to about 0.03 electron. In our tests an imbalance of under 0.2 electron followed the gradient poorly. In a few test crystals an s electron was worth about −19 mm/s of shift, and a p electron +1."]}, "run_times": {"this_property": ["r²SCAN single point with electric field gradients (18 atoms, 196 k-points): 13 s on 4 vCPUs (AMD EPYC).", "r²SCAN single point (18 atoms, 196 k-points): 25 s on 4 vCPUs (AMD EPYC).", "Together these used 2.5 vCPU-minutes."]}}